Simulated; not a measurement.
{"formula": "Sr19In8N7", "space_group": "Fm-3m", "property": "Raman spectrum", "method": {"name": "harmonic modes at Γ, from force constants by displacements in r²SCAN+rVV10", "program": "The DFT code, with our own scripts for the modes and their symmetries", "known_error": "In our tests on 8 metals, half of 23 measured Raman lines were met within 2.1%, but three were 13 to 15% off."}, "notes": ["Only a few kinds of bond are examined in naming a mode's motion, so it may also stretch others.", "The lines' areas aren't calculated.", "The k-points can move a metal's low modes far: in our tests a denser mesh raised one by half in one metal, and made a large imaginary one real in another."], "caution": "Some of these results are doubtful; see the notes after them.", "structure": {"cell": {"a": 15.56}, "sites": [["Sr", "4a", 0, 0, 0], ["Sr", "24e", 0.3335, 0, 0], ["Sr", "48h", 0, 0.165, 0.165], ["In", "32f", 0.3213, 0.3213, 0.3213], ["N", "4b", 0.5, 0.5, 0.5], ["N", "24e", 0.174, 0, 0]], "relaxed_in": "r²SCAN+rVV10", "starting_structure": "a calculated one from the Materials Project"}, "values": {"lines_allowed_by_symmetry": 15, "strongest_line_cm-1": null, "strongest_line_percent_of_area": null, "strongest_line_efficiency_1e-9_per_cm_per_sr": null, "total_efficiency_1e-9_per_cm_per_sr": null, "lines": [{"frequency_cm-1": 50, "symmetry": "T2g", "kinetic_energy_and_motion": "In 92%"}, {"frequency_cm-1": 84, "symmetry": "Eg", "kinetic_energy_and_motion": "In 91%"}, {"frequency_cm-1": 89, "symmetry": "T2g", "kinetic_energy_and_motion": "In 86%"}, {"frequency_cm-1": 95, "symmetry": "T2g", "kinetic_energy_and_motion": "Sr 95%"}, {"frequency_cm-1": 106, "symmetry": "Eg", "kinetic_energy_and_motion": "Sr 90%"}, {"frequency_cm-1": 111, "symmetry": "T2g", "kinetic_energy_and_motion": "Sr 81%, In 17%"}, {"frequency_cm-1": 128, "symmetry": "A1g", "kinetic_energy_and_motion": "In 99%"}, {"frequency_cm-1": 137, "symmetry": "Eg", "kinetic_energy_and_motion": "Sr 99%"}, {"frequency_cm-1": 144, "symmetry": "T2g", "kinetic_energy_and_motion": "Sr 99%"}, {"frequency_cm-1": 167, "symmetry": "A1g", "kinetic_energy_and_motion": "Sr 97%"}, {"frequency_cm-1": 176, "symmetry": "Eg", "kinetic_energy_and_motion": "Sr 100%"}, {"frequency_cm-1": 198, "symmetry": "A1g", "kinetic_energy_and_motion": "Sr 98%"}, {"frequency_cm-1": 361, "symmetry": "T2g", "kinetic_energy_and_motion": "N 97%; stretches Sr–N"}, {"frequency_cm-1": 367, "symmetry": "Eg", "kinetic_energy_and_motion": "N 98%; stretches Sr–N"}, {"frequency_cm-1": 461, "symmetry": "A1g", "kinetic_energy_and_motion": "N 96%; stretches Sr–N"}], "optical_modes_by_where_symmetry_allows_them": {"Raman": "4A1g + 5Eg + 6T2g", "infrared": "10T1u", "neither Raman nor infrared": "A2g + 2A2u + 2Eu + 5T1g + 5T2u"}}, "ground_state": {"method": "r²SCAN+rVV10", "program": "dft", "energy_above_hull_meV_per_atom": 0, "magnetic_order": "none"}, "notes_on_the_results": {"notes": ["In r²SCAN+rVV10 the crystal has no gap, so any laser would be in resonance.", "The lowest frequency is too near zero to tell whether the crystal would distort, since for such a vibration a real one under 39 cm⁻¹ can't be told from an imaginary one.", "An imaginary mode, T1g at 24i cm⁻¹, isn't Raman-active, and so isn't among the lines.", "Its harmonic spectrum, by frozen waves, leaves it unsettled whether any mode is imaginary. The lowest came out at 24i cm⁻¹ at X."]}, "run_times": {"this_property": ["r²SCAN+rVV10 finite-difference Γ-point phonons with their ground state (34 atoms, 5×5×5 k-mesh): 26 min on 16 vCPUs (AMD EPYC)."]}}